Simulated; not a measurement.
{"formula": "LaCoC2", "space_group": "P4_1", "property": "Bader charges", "method": {"name": "r²SCAN, with Bader's analysis of the density", "program": "our DFT code", "known_error": "In our tests on over 100 crystals, our DFT code's and VASP's mean charges of an element differed by 0.01 e in the median, and by about 0.3 e at most, in perchlorates, where our DFT code's match a calculation with all the electrons."}, "notes": ["A Bader charge is not an oxidation state: in a salt it's usually smaller, and in an alloy it also counts how the atoms share the space.", "Our own script averages the atoms' charges, and gives any maximum of the density on a bond between two like atoms of a non-metal or metalloid to those atoms.", "Electrons between the atoms, as in an electride, count as an atom's unless the density has a maximum there."], "caution": "The crystal's structure or ground state is in some doubt; see the notes after the results.", "structure": {"cell": {"a": 3.863, "c": 14.467}, "sites": [["La", "4a", 0.1459, 0.1469, 0], ["Co", "4a", 0.3495, 0.641, 0.1533], ["C", "4a", 0.1519, 0.354, 0.6141], ["C", "4a", 0.3429, 0.6394, 0.2881]], "relaxed_in": "r²SCAN", "starting_structure": "a calculated one from the Alexandria database"}, "values": {"mean_charges_e": {"La": 1.68, "Co": 0.15, "C": -0.91}, "mean_basin_volumes_Å3": {"La": 19.2, "Co": 13.0, "C": 10.9}}, "ground_state": {"method": "r²SCAN", "program": "our DFT code", "energy_above_hull_meV_per_atom": 0, "magnetic_order": "none"}, "notes_on_the_results": {"notes": ["The remaining notes are on the crystal's structure and ground state.", "The ground state's bands, in r²SCAN, touch or overlap only slightly, and that functional can close a real gap."]}, "run_times": {"this_property": ["Our DFT code, r²SCAN single point with Bader charges (16 atoms, 400 k-points): 28 s on 16 vCPUs (AMD EPYC)."]}}